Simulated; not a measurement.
{"title": "Br• taking H from (*C)₃SiH, on 4H-SiC(0001), with one H on each top Si atom", "sort": "abstraction by a radical", "process": "chemical etching, by neutral molecules or atoms in a vacuum, with no ions, light or solvent", "equation": "(*C)₃SiH + Br(g) → (*C)₃Si• + HBr(g)", "notation": "A star marks an atom that is bound to the rest of the solid, a dot a dangling bond, and (g) one molecule or atom in the gas.", "surface": "4H-SiC(0001), with one H on each top Si atom.", "molecules": ["Br, bromine atom"], "series": [{"series": "A radical takes an atom from the surface (the surface: 4H-SiC(0001), with one H on each top Si atom; the site: 1; the bond: to H; the atom's end groups: H; the atom's bonds to the solid: 3)", "what_changes": "the etchant", "here": "Br"}, {"series": "A radical takes an atom from the surface (the etchant: Br; the atom's end groups: H; the atom's bonds to the solid: 3; the kind of bond: an end group's)", "what_changes": "the surface and its site", "here": "4H-SiC(0001), with one H on each top Si atom; site 1; (*C)₃SiH; bond to H"}], "method": {"slab": "The slab was cut from the bulk crystal, with 4 bilayers and an H-capped back. The lowest bilayer and its H are held. For this record DFT relaxed all but the 36 held atoms of the slab's 120 (Si₄₈C₄₈H₂₄), in a periodic cell of 10.65 by 10.65 Å at 120° (0.98 nm²) that is 27.5 Å high. The cell's sides and the held atoms' places were set beforehand, with our DFT code, another plane-wave PAW code.", "dft": "Plane-wave PAW DFT in VASP 6.6.1, with a cutoff of 500 eV, the Γ point alone, Gaussian smearing of 0.01 eV and a dipole correction. Each gas is one molecule in a box, at the same cutoff. The PAW datasets are VASP's Br_GW, C_GW_new, H_GW and Si, whose projectors are applied in real space on slabs. Structures were converged on r²SCAN+rVV10's own forces, to 0.03 eV/Å unless a doubt says otherwise, by our optimiser, in which a learned potential only chooses the next point. Each energy is then a single point from a fresh start, with its total moment held at a whole number. Where a closed shell on a slab had orbitals that polarise easily, or a narrow gap, a start with opposed moments was tried too, and a triplet if that won, if the gap was narrow or, in r²SCAN+rVV10, if one atom had filled and empty levels close together. A molecule with a small gap was tried at other total moments. Other methods began from r²SCAN+rVV10's moments, and on a slab kept an open shell's total. The lowest state is given, and that search can miss a lower one. The values in HSE06-D3(BJ), rev-vdW-DF2 and RPBE are such single points on r²SCAN+rVV10's structures, and not those methods' own minima or saddles. RPBE has no dispersion term, so can put a state that dispersion binds, as it does a large adsorbed molecule, far too high. Short launches in RPBE start each run, seed its spins, and print the charges of r²SCAN+rVV10's orbitals, which they then hold still. Their energies and forces, of which VASP can warn, aren't used. HSE06's exact exchange is on VASP's coarser grid (PRECFOCK = Fast), which by an estimate puts about 1% of such cases off by 0.02 to 0.05 eV, or over 10% of a small value.", "search": "Paths were searched with the potential PET-MAD (PET-MAD-S 1.6, learned from r²SCAN without spin), with D3(BJ) added. From 1 choice of reacting atoms it relaxed 95 poses with the bonds half made, tried to climb from 3 of them to saddles, and drove the bonds from 10 other starts, and found 12 paths, repeats included. 2 of the lowest paths were then tried in DFT. The record gives one that runs downhill from the gas if there is one, and otherwise the lowest, preferring those without side reactions. A lower path, or another reaction altogether, may exist. Any barrier between the gas and the path's start wasn't searched for in DFT. Beside those counts, a second search from 21 new starts, with another learned potential, offered DFT no further path. The lowest product was also sought by a second search, from new starts.", "clusters": "A value “on a cluster” is the slab's in HSE06-D3(BJ), plus the named method's less HSE06-D3(BJ)'s on C3H10BrSi, which is cut from each structure around the reacting atoms, with H on its 9 cut bonds. A gas is its own cluster. Those runs are PySCF's, all-electron and scalar-relativistic (X2C), with density fitting and no counterpoise correction. The functionals are in x2c-TZVPPall with added diffuse functions, and the VV10 and rVV10 terms are evaluated on densities that were converged without them. CCSD(T) is on restricted Hartree–Fock orbitals in x2c-TZVPPall, with a frozen core, and without the empty natural orbitals that MP2 and HSE06 hardly fill. MP2 adds those orbitals and the step to x2c-QZVPPall with diffuse functions, without extrapolating. Whatever the cluster leaves out, such as most of a molecule's binding by dispersion, stays the hybrid's. In six steps of deposition, ωB97M-V's values on a cluster lay a mean 0.07 eV (6%) from its values on the whole slab in our DFT code, mostly binding more, and 0.19 eV (25%) for one adsorption.", "zero_point_terms": "They are harmonic, from the vibrations of 6 atoms at and around the reacting bonds, with all the others held. DFT's are from central differences of 0.03 Å, which soften the turning of an X–H, so that a free H₂'s or HF's reads up to about 200i cm⁻¹. "}, "known_errors": ["For five abstractions of H from silanes and germane by H or Br atoms in the gas, whose measured activation energies are 0.03 to 0.22 eV, r²SCAN+rVV10 and HSE06-D3(BJ) gave no barrier, and CCSD(T) on r²SCAN+rVV10's paths was 67% too low, so all missed our mark. These checks, and any counts of repeated searches, are from calculations in our DFT code, another code. The quickest 26 of 28 steps that were searched afresh in both codes had the same sort of outcome, though in one a search found only a part of the path. Their r²SCAN+rVV10 barriers and other energies differed by a mean 0.018 eV (under 2%), and by at most 0.05 eV but for two reaction energies (0.13 and 0.28 eV), whose searches probably found different products. The other 2 weren't compared.", "In a random 44 steps with a whole barrier, a harder search from another seed moved that by a mean 0.04 eV (3%), and lowered no highest saddle by over 0.05 eV, but in two it found only a barrier 0.3 or 0.5 eV (5 or 48%) higher. Of eight with a partial or stray path, it lowered one by 1.05 eV (75% of those barriers' mean). Of 11 with no barrier, it gave a saddle in one. ", "Energies are electronic ones, extrapolated to no smearing, with no zero-point, thermal or entropy terms and no spin–orbit coupling. They hold for this slab and coverage, and the slab's size wasn't varied for this case."], "doubts": ["Semilocal DFT spreads an unpaired electron too widely, which usually lowers a radical's barriers, and can remove them.", "Spin–orbit coupling is left out. It lowers a free halogen atom more than a bound one, so energies from the gas are too low, slightly for Cl and most for I."], "reacting_bonds": {"mechanism_searched": "The radical takes H from Si, and leaves with it.", "site_and_mechanism": "directly", "bonds_to_form": ["Br121–H109"], "bonds_to_break": ["Si85–H109"]}, "outcome": "No saddle was found. The atoms were dragged into the product's bonding, and fell out of it when they were let go. So as far as it was followed, the step needs only the rise to the products apart. The rest of the way to the gas wasn't calculated.", "values": [{"quantity": "rise with no saddle", "definition": "The energy of the products apart less that of the path's start. r²SCAN+rVV10 found no saddle on the way. The other methods didn't test for one.", "eV": {"r²SCAN+rVV10": 0.52, "CCSD(T) on a cluster": 0.46, "HSE06-D3(BJ)": 0.61, "rev-vdW-DF2": 0.57, "RPBE": 0.17, "ωB97M-V on a cluster": 0.57}, "agreement": "The slab's 3 methods with dispersion span 0.09 eV, or 17% of r²SCAN+rVV10's value.", "zero_point_term_to_add_eV": {"r²SCAN+rVV10": 0.0}}, {"quantity": "adsorption energy", "definition": "The energy of the path's start less that of the reactants apart. It's negative where the gas binds, before it reacts. Only places near the reacting sites were searched.", "eV": {"r²SCAN+rVV10": -0.58, "CCSD(T) on a cluster": -0.28, "HSE06-D3(BJ)": -0.6, "rev-vdW-DF2": -0.65, "RPBE": -0.3, "ωB97M-V on a cluster": -0.29}, "agreement": "The slab's 3 methods with dispersion agree on the sign, and span 0.07 eV, or 12% of r²SCAN+rVV10's value. RPBE, without dispersion, has the same sign as r²SCAN+rVV10.", "zero_point_term_to_add_eV": {"r²SCAN+rVV10": -0.07}}, {"quantity": "reaction energy", "definition": "The energy of the products apart less that of the reactants apart. It's negative where the step releases energy. The surface after was relaxed from this path's end, and may not be in its lowest form.", "eV": {"r²SCAN+rVV10": -0.07, "CCSD(T) on a cluster": 0.19, "HSE06-D3(BJ)": 0.02, "rev-vdW-DF2": -0.07, "RPBE": -0.14, "ωB97M-V on a cluster": 0.28}, "agreement": "The slab's 3 methods with dispersion lie on both sides of zero, and span 0.09 eV. RPBE, without dispersion, has the same sign as r²SCAN+rVV10. CCSD(T) on a cluster has the opposite sign to r²SCAN+rVV10. ωB97M-V on a cluster has the opposite sign to r²SCAN+rVV10.", "zero_point_term_to_add_eV": {"r²SCAN+rVV10": -0.08}}], "notes": ["A separate search over sites and conformers found no product of this equation alone that lies more than 0.05 eV below this path's."], "states": {"about": "All of these are r²SCAN+rVV10's, unless a key names another method. An atom's number is its place in the cell, and a bonded neighbour is any atom within about 1.3 times the sum of the covalent radii, which at a saddle can be a mere contact. Energies count from the surface before the step, with any arriving gas far away. Stiff vibrations are the harmonic ones above 1300 cm⁻¹, of the atoms around the reacting bonds alone. An atom's moment is that within its Voronoi cell. A slab's gap and edges are those of the whole thin slab at its k-points, surface states and underside included, so they aren't the material's own. Where a molecule has no bound empty level, its LUMO is a state of its box. The dipole is the whole cell's, and is positive where its positive end is on top. Bader's charges are from VASP's smooth valence density, in basins that critic2 found, and in tests lay up to 0.23 e from those of our DFT code (about 6% of Si's, and 10% of H's). ", "in_order": [{"state": "the surface before the step", "is": "a minimum", "lengths_Å": {"Si85–H109": 1.49}, "stiff_vibrations_per_cm": [2177], "bonded_neighbours_Å": {"Si85": "H109 1.49, C82 1.88, C83 1.88, C73 1.88", "H109": "Si85 1.49"}, "bader_charges_e": {"Si85": 2.73, "H109": -0.65}, "gap_eV": {"r²SCAN+rVV10": 2.84, "HSE06-D3(BJ)": 3.44}, "band_edges_from_the_vacuum_eV": {"r²SCAN+rVV10": {"highest_filled": -6.13, "lowest_empty": -3.29}, "HSE06-D3(BJ)": {"highest_filled": -6.51, "lowest_empty": -3.07}}, "dipole_e_Å": -1.04}, {"state": "the arriving gas", "is": "an atom of Br", "bonded_neighbours_Å": {"Br121": "none"}, "bader_charges_e": {"Br121": 0.0}, "moments_muB": {"molecule": 1.0, "Br121": 1.0}}, {"state": "the path's start", "is": "a minimum", "energy_eV": -0.58, "lengths_Å": {"Br121–H109": 1.77, "Si85–H109": 1.63}, "bonded_neighbours_Å": {"Si85": "H109 1.63, C83 1.86, C73 1.86, C82 1.86", "H109": "Si85 1.63, Br121 1.77", "Br121": "H109 1.77"}, "bader_charges_e": {"Si85": 2.58, "H109": -0.35, "Br121": -0.26}, "moments_muB": {"cell": 1.0, "Br121": 0.51, "H109": 0.19, "Si85": 0.14}, "gap_eV": {"r²SCAN+rVV10": 1.28, "HSE06-D3(BJ)": 2.0}, "dipole_e_Å": -1.4}, {"state": "the path's end", "is": "no minimum, but the point to which the atoms were dragged", "energy_eV": -0.22, "lengths_Å": {"Br121–H109": 1.43, "Si85–H109": 3.28}}, {"state": "the surface after the step", "is": "a minimum", "bonded_neighbours_Å": {"Si85": "C82 1.88, C73 1.88, C83 1.88"}, "bader_charges_e": {"Si85": 2.06}, "moments_muB": {"cell": 1.0, "Si85": 0.64}, "gap_eV": {"r²SCAN+rVV10": 1.74, "HSE06-D3(BJ)": 2.21}, "band_edges_from_the_vacuum_eV": {"r²SCAN+rVV10": {"highest_filled": -5.37, "lowest_empty": -3.63}, "HSE06-D3(BJ)": {"highest_filled": -5.64, "lowest_empty": -3.43}}, "dipole_e_Å": -1.05}, {"state": "the leaving gas", "is": "a molecule of HBr", "lengths_Å": {"Br121–H109": 1.42}, "stiff_vibrations_per_cm": [2651], "bonded_neighbours_Å": {"H109": "Br121 1.42", "Br121": "H109 1.42"}, "bader_charges_e": {"H109": 0.13, "Br121": -0.13}, "homo_lumo_gap_eV": {"r²SCAN+rVV10": 6.77, "HSE06-D3(BJ)": 7.3}}]}, "structures": {"about": "Positions in Å of the reacting groups and the atoms that hold them, with the vacuum along +z. The minima and saddles are r²SCAN+rVV10's. The slab is periodic in its plane, so two bonded atoms may be printed a cell apart.", "the path's start": "C73 -0.88 4.61 14.65; C82 -3.55 3.07 14.65; C83 -3.55 6.16 14.65; Si85 -2.66 4.61 15.20; H109 -2.67 4.61 16.83; Br121 -2.69 4.61 18.60", "the surface after the step": "C73 -0.88 4.61 14.65; C82 -3.55 3.07 14.65; C83 -3.55 6.16 14.65; Si85 -2.66 4.61 15.25"}, "notes_on_the_results": {"doubts": ["It ends on a hexagonally stacked bilayer, which is one of this polytype's two sorts of terrace."]}, "run_times": ["search for the step's paths with the learned potential PET-MAD and D3(BJ) (121 atoms): 1,187 s on 16 vCPUs (AMD EPYC).", "starts for a second search with the learned potential PET-MAD and D3(BJ) (121 atoms): 182 s on 8 vCPUs (AMD EPYC).", "searches for saddles and their ends with a learned potential, and not DFT (121 atoms): 9 s on one shared H100.", "search for the lowest product with the learned potential PET-MAD and D3(BJ) (121 atoms): 156 s on 16 vCPUs (AMD EPYC).", "first guesses at the step's saddles with the learned potential PET-MAD and D3(BJ) (121 atoms): 110 s on 16 vCPUs (Intel Xeon).", "relaxations with a learned potential, and not DFT (119 atoms): 7 s on one shared H100.", "checks of the proposed structures with the learned potential PET-MAD and D3(BJ) (121 atoms): 35 s on 8 vCPUs (AMD EPYC).", "single points of a molecule or a capped cluster in HSE06-D3(BJ), ωB97M-V, r²SCAN+rVV10, in a triple-zeta basis, in PySCF, 5 runs (1 to 15 atoms): 10 to 178 s each on 8 vCPUs (AMD EPYC, Intel Xeon).", "CCSD(T) of a molecule or a capped cluster in a triple-zeta basis, with MP2 in a quadruple-zeta one, in PySCF, 3 runs (1 to 14 atoms): 9 to 70 s each on 8 vCPUs (AMD EPYC, Intel Xeon).", "CCSD(T) of a molecule or a capped cluster in a triple-zeta basis, with MP2 in a quadruple-zeta one, in PySCF, 2 runs (13 to 15 atoms): 108 to 652 s each on 16 vCPUs (Intel Xeon)."]}